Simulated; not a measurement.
{"material": "ScCu on Ge(110)", "family": "metallic compounds on silicon and germanium", "design": {"semiconductor": "Ge", "face": "(110)", "contact": "ScCu"}, "name": "ScCu on Ge(110)", "semiconductor": "Ge", "semiconductor_face": "(110)", "contact": "ScCu", "contact_structure": "relaxed from COD 1523972", "contact_space_group": "Pm-3m", "spin": "none, so any magnetic order is left out", "terminating_element": null, "segregated_element": null, "method": "Periodic cells of alternating semiconductor and contact, each with two interfaces and its own orientation of the contact, which takes the strain. The learned potential PET-MAD chose each cell's endings and arrangement. Our DFT code then relaxed all but the semiconductor's middle in r²SCAN (PAW, 480 eV). A barrier joins r²SCAN's Fermi level to the bulk's HSE06 band edges through the electrostatic potential in that middle, with spin–orbit coupling in the valence edge. It and the interface energy are means of the cell's two interfaces. The interface energy is against the bulk semiconductor and the strained contact, whose strain energy is the learned potential's, at the chemical potentials given, which are in the middle of any range that is left free, and against the pure element for any added atoms. That with no reservoir has each cell at the potentials that favour it least, of those that the two crystals allow. A relaxation has settled once its forces are under 0.12 eV/Å and the next step promises under 0.03 eV, or once they are under 0.35 eV/Å and two steps have gained under 0.03 eV.", "check_against_measurements": {"summary": "This method failed its comparison with measurements on such contacts. Against published barriers of 12 compound contacts on Si and Ge, half of them sputtered nitrides and most with one reading, it was 0.30 eV off (root mean square). The difference between two contacts was 0.36 eV off, which is worse than the 0.26 eV of predicting none, and had the right sign in only 7 of 18 pairs that differ by 0.2 eV or more. Three of the nitrides, including the worst miss, had an amorphous layer at the interface, which the calculation lacks, but it fails without them too. SiGe and interface energies are unchecked. So these values are this method's, and aren't known to be a real contact's.", "properties": {}}, "known_limit": "In the comparison with measurements, six of the seven contacts on Ge whose electron barriers were calculated under 0.35 eV measure 0.49 to 0.60 eV. So a low calculated electron barrier on Ge, or a high one for holes, is probably not a real contact's.", "notes": ["every interface is clean and at 0 K; the search lets the outer 3 to 4 Å of each crystal mix, which for a reactive metal can take up most or all of the contact, as that may be only 11 Å thick", "the search is short and can miss the lowest arrangement, and the barriers have no image lowering or band bending", "the k-mesh is shifted to leave out the zone's centre, so states at a band's very edge aren't sampled; a negative barrier means that the Fermi level lies in the band, and its size is rough", "VASP supplied the band edges' small steps from the k-mesh to the true extrema, and the spin–orbit shift"], "caution": "Some of these results are doubtful; see the notes after them.", "electron_barrier_eV": 0.41, "hole_barrier_eV": 0.25, "hse06_band_gap_eV": 0.65, "interface_energy_J_per_m2": -1.27, "interface_energy_with_no_reservoir_J_per_m2": -0.92, "values_are": "means over the cells", "cells_without_a_result": 0, "barrier_standard_error_eV": 0.19, "barrier_standard_error_is": "from the difference between a cell's two interfaces", "chemical_potentials_against_the_elements_eV": {"Ge": 0.0, "Sc": -0.29, "Cu": -0.29}, "cells": [{"contact_face": "(110)", "contact_strains_percent": [1.2, 1.2], "area_angstrom2": 45.6, "formula": "Cu14Ge56Sc21", "electron_barrier_eV": 0.36, "hole_barrier_eV": 0.3, "interface_energy_J_per_m2": -1.36, "rough_electron_barriers_at_the_semiconductors_upper_and_lower_faces_from_the_field_in_its_middle_eV": [-0.03, 0.74], "depth_of_the_deepest_atom_whose_bonding_differs_from_the_bulks_angstrom": 4.0, "k_mesh": [6, 4, 1], "largest_force_eV_per_angstrom": 0.061, "relaxation_settled": true, "thickest_mixed_layer_angstrom": 4.0, "contact_atoms": 35, "contact_atoms_over_3.6_angstrom_from_the_semiconductors": 13, "structure_from_the_learned_potential": {"lattice_angstrom": [[0.0, 5.676, 0.0], [-8.027, 0.0, 0.0], [1.539, 1.938, 40.865]], "species": ["Cu", "Cu", "Sc", "Sc", "Cu", "Sc", "Ge", "Ge", "Ge", "Ge", "Sc", "Sc", "Ge", "Sc", "Sc", "Ge", "Ge", "Ge", "Ge", "Ge", "Ge", "Ge", "Ge", "Ge", "Ge", "Ge", "Ge", "Ge", "Ge", "Ge", "Ge", "Ge", "Ge", "Ge", "Ge", "Ge", "Ge", "Ge", "Ge", "Ge", "Ge", "Ge", "Ge", "Ge", "Ge", "Ge", "Ge", "Ge", "Ge", "Ge", "Ge", "Ge", "Ge", "Ge", "Ge", "Ge", "Ge", "Ge", "Ge", "Ge", "Ge", "Ge", "Sc", "Ge", "Ge", "Sc", "Sc", "Sc", "Sc", "Ge", "Cu", "Ge", "Cu", "Sc", "Cu", "Sc", "Sc", "Cu", "Cu", "Sc", "Sc", "Sc", "Cu", "Cu", "Cu", "Sc", "Sc", "Sc", "Cu", "Cu", "Cu"], "cartesian_positions_angstrom": [[-0.43, 2.245, -17.595], [-3.075, 0.213, -17.498], [-5.748, 1.015, -17.413], [-3.114, 3.073, -17.39], [-5.797, 3.781, -17.253], [-0.369, 5.057, -17.228], [-1.8, 1.313, -15.627], [-4.211, 4.834, -15.521], [-7.349, 2.716, -15.46], [-6.678, 5.377, -15.055], [-4.676, 2.123, -14.61], [-1.605, 4.122, -14.373], [-2.576, 0.917, -13.24], [-7.928, 1.17, -12.999], [-4.815, 5.068, -12.719], [-7.898, 4.116, -12.144], [-5.784, 2.62, -12.104], [-2.376, 3.091, -11.909], [-3.97, 5.513, -10.154], [-0.019, 5.638, -10.102], [-2.086, 1.436, -10.022], [-5.954, 1.342, -10.018], [-4.009, 4.264, -8.047], [-0.006, 4.264, -8.045], [-6.018, 2.834, -8.042], [-2.008, 2.839, -8.008], [-6.02, 1.419, -6.02], [-2.007, 1.419, -6.02], [-4.013, 0.0, -6.02], [0.0, 0.0, -6.02], [-4.013, 4.257, -4.013], [0.0, 4.257, -4.013], [-2.007, 2.838, -4.013], [-6.02, 2.838, -4.013], [-2.007, 1.419, -2.007], [-6.02, 1.419, -2.007], [0.0, 0.0, -2.007], [-4.013, 0.0, -2.007], [0.0, 4.257, 0.0], [-4.013, 4.257, 0.0], [-6.02, 2.838, 0.0], [-2.007, 2.838, 0.0], [-6.02, 1.419, 2.007], [-2.007, 1.419, 2.007], [-4.013, 0.0, 2.007], [0.0, 0.0, 2.007], [-4.013, 4.257, 4.013], [0.0, 4.257, 4.013], [-2.007, 2.838, 4.013], [-6.02, 2.838, 4.013], [-2.007, 1.419, 6.02], [-6.02, 1.419, 6.02], [0.0, 0.0, 6.02], [-4.013, 0.0, 6.02], [-0.029, 4.227, 7.99], [-3.983, 4.255, 8.036], [-2.02, 2.794, 8.086], [-6.009, 2.766, 8.074], [-0.224, 5.723, 9.932], [-3.767, 5.676, 10.075], [-6.006, 1.337, 10.188], [-1.989, 1.818, 10.362], [-5.985, 4.1, 10.57], [-0.206, 4.32, 11.977], [-3.986, 4.366, 12.39], [-4.109, 1.594, 12.423], [-8.004, 1.52, 12.45], [-6.361, 4.255, 13.869], [-1.83, 4.418, 14.097], [-1.956, 1.591, 14.368], [-4.081, 5.652, 14.633], [-6.159, 1.409, 14.642], [-4.127, 2.999, 14.933], [-0.191, 2.761, 16.401], [-0.421, 5.575, 16.242], [-5.701, 5.038, 16.763], [-2.978, 1.225, 16.808], [-2.977, 4.155, 16.762], [-5.58, 2.274, 16.925], [-1.456, 4.941, 18.801], [-6.952, 1.151, 19.011], [-4.226, 3.132, 19.059], [-1.513, 2.203, 18.889], [-6.923, 3.831, 18.835], [-4.263, 0.237, 18.92], [-0.24, 3.144, 21.158], [-5.558, 5.028, 21.23], [-2.854, 1.115, 21.143], [-0.136, 0.336, 21.428], [-5.673, 2.18, 21.27], [-2.872, 3.969, 21.279]]}, "structure_relaxed_in_r2scan": {"lattice_angstrom": [[0.0, 5.676, 0.0], [-8.027, 0.0, 0.0], [1.543, 1.943, 40.874]], "species": ["Cu", "Cu", "Sc", "Sc", "Cu", "Sc", "Ge", "Ge", "Ge", "Ge", "Sc", "Sc", "Ge", "Sc", "Sc", "Ge", "Ge", "Ge", "Ge", "Ge", "Ge", "Ge", "Ge", "Ge", "Ge", "Ge", "Ge", "Ge", "Ge", "Ge", "Ge", "Ge", "Ge", "Ge", "Ge", "Ge", "Ge", "Ge", "Ge", "Ge", "Ge", "Ge", "Ge", "Ge", "Ge", "Ge", "Ge", "Ge", "Ge", "Ge", "Ge", "Ge", "Ge", "Ge", "Ge", "Ge", "Ge", "Ge", "Ge", "Ge", "Ge", "Ge", "Sc", "Ge", "Ge", "Sc", "Sc", "Sc", "Sc", "Ge", "Cu", "Ge", "Cu", "Sc", "Cu", "Sc", "Sc", "Cu", "Cu", "Sc", "Sc", "Sc", "Cu", "Cu", "Cu", "Sc", "Sc", "Sc", "Cu", "Cu", "Cu"], "cartesian_positions_angstrom": [[-0.44, 2.256, -17.612], [-3.046, 0.213, -17.51], [-5.737, 1.016, -17.426], [-3.101, 3.06, -17.392], [-5.792, 3.759, -17.214], [-0.362, 5.073, -17.242], [-1.769, 1.33, -15.614], [-4.173, 4.857, -15.55], [-7.341, 2.694, -15.479], [-6.642, 5.307, -15.066], [-4.677, 2.144, -14.577], [-1.606, 4.122, -14.37], [-2.573, 0.889, -13.214], [-7.904, 1.136, -13.143], [-4.787, 5.028, -12.743], [-7.922, 4.12, -12.108], [-5.825, 2.611, -12.076], [-2.431, 3.084, -11.938], [-3.973, 5.522, -10.161], [-0.021, 5.635, -10.086], [-2.094, 1.434, -10.023], [-5.959, 1.339, -9.994], [-4.013, 4.265, -8.05], [-0.018, 4.266, -8.031], [-6.026, 2.84, -8.036], [-2.011, 2.841, -8.011], [-6.02, 1.419, -6.02], [-2.007, 1.419, -6.02], [-4.013, 0.0, -6.02], [0.0, 0.0, -6.02], [-4.013, 4.257, -4.013], [0.0, 4.257, -4.013], [-2.007, 2.838, -4.013], [-6.02, 2.838, -4.013], [-2.007, 1.419, -2.007], [-6.02, 1.419, -2.007], [0.0, 0.0, -2.007], [-4.013, 0.0, -2.007], [0.0, 4.257, 0.0], [-4.013, 4.257, 0.0], [-6.02, 2.838, 0.0], [-2.007, 2.838, 0.0], [-6.02, 1.419, 2.007], [-2.007, 1.419, 2.007], [-4.013, 0.0, 2.007], [0.0, 0.0, 2.007], [-4.013, 4.257, 4.013], [0.0, 4.257, 4.013], [-2.007, 2.838, 4.013], [-6.02, 2.838, 4.013], [-2.007, 1.419, 6.02], [-6.02, 1.419, 6.02], [0.0, 0.0, 6.02], [-4.013, 0.0, 6.02], [-0.032, 4.245, 7.998], [-3.995, 4.248, 8.03], [-2.018, 2.792, 8.075], [-6.025, 2.767, 8.061], [-0.188, 5.719, 9.956], [-3.798, 5.657, 10.073], [-6.0, 1.379, 10.192], [-2.023, 1.76, 10.313], [-5.962, 4.098, 10.598], [-0.202, 4.303, 12.007], [-3.995, 4.328, 12.434], [-4.092, 1.588, 12.449], [-8.017, 1.53, 12.469], [-6.378, 4.297, 13.917], [-1.835, 4.426, 14.149], [-1.944, 1.604, 14.364], [-4.082, 5.662, 14.654], [-6.161, 1.456, 14.636], [-4.151, 3.005, 14.932], [-0.161, 2.756, 16.416], [-0.383, 5.57, 16.216], [-5.704, 5.072, 16.775], [-2.942, 1.243, 16.812], [-3.05, 4.201, 16.78], [-5.556, 2.308, 16.929], [-1.453, 4.955, 18.775], [-6.936, 1.168, 18.987], [-4.223, 3.129, 19.047], [-1.53, 2.213, 18.945], [-6.893, 3.828, 18.836], [-4.217, 0.232, 18.879], [-0.232, 3.158, 21.154], [-5.557, 5.032, 21.219], [-2.854, 1.11, 21.166], [-0.118, 0.379, 21.457], [-5.709, 2.199, 21.255], [-2.84, 3.938, 21.295]]}}, {"contact_face": "(100)", "contact_strains_percent": [1.2, -4.5], "area_angstrom2": 91.1, "formula": "Cu35Ge120Sc48", "electron_barrier_eV": 0.46, "hole_barrier_eV": 0.2, "interface_energy_J_per_m2": -1.17, "k_mesh": [4, 4, 1], "largest_force_eV_per_angstrom": 0.062, "relaxation_settled": true, "thickest_mixed_layer_angstrom": 5.1, "contact_atoms": 83, "contact_atoms_over_3.6_angstrom_from_the_semiconductors": 29, "structure_from_the_learned_potential": {"lattice_angstrom": [[8.027, 5.676, 0.0], [-8.027, 5.676, 0.0], [-5.098, -0.68, 45.366]], "species": ["Sc", "Sc", "Sc", "Sc", "Sc", "Sc", "Sc", "Sc", "Sc", "Cu", "Cu", "Cu", "Cu", "Cu", "Cu", "Ge", "Ge", "Cu", "Cu", "Ge", "Sc", "Sc", "Sc", "Sc", "Ge", "Sc", "Sc", "Ge", "Ge", "Ge", "Ge", "Sc", "Ge", "Ge", "Sc", "Sc", "Ge", "Sc", "Ge", "Ge", "Ge", "Ge", "Ge", "Ge", "Ge", "Ge", "Ge", "Ge", "Ge", "Ge", "Ge", "Ge", "Ge", "Ge", "Ge", "Ge", "Ge", "Ge", "Ge", "Ge", "Ge", "Ge", "Ge", "Ge", "Ge", "Ge", "Ge", "Ge", "Ge", "Ge", "Ge", "Ge", "Ge", "Ge", "Ge", "Ge", "Ge", "Ge", "Ge", "Ge", "Ge", "Ge", "Ge", "Ge", "Ge", "Ge", "Ge", "Ge", "Ge", "Ge", "Ge", "Ge", "Ge", "Ge", "Ge", "Ge", "Ge", "Ge", "Ge", "Ge", "Ge", "Ge", "Ge", "Ge", "Ge", "Ge", "Ge", "Ge", "Ge", "Ge", "Ge", "Ge", "Ge", "Ge", "Ge", "Ge", "Ge", "Ge", "Ge", "Ge", "Ge", "Ge", "Ge", "Ge", "Ge", "Ge", "Ge", "Ge", "Ge", "Ge", "Ge", "Ge", "Ge", "Ge", "Ge", "Ge", "Ge", "Ge", "Sc", "Sc", "Sc", "Sc", "Ge", "Ge", "Ge", "Sc", "Ge", "Ge", "Ge", "Ge", "Sc", "Sc", "Sc", "Sc", "Sc", "Sc", "Cu", "Cu", "Cu", "Cu", "Ge", "Ge", "Cu", "Cu", "Cu", "Cu", "Cu", "Sc", "Sc", "Sc", "Sc", "Sc", "Sc", "Sc", "Sc", "Sc", "Cu", "Cu", "Cu", "Cu", "Cu", "Cu", "Cu", "Cu", "Cu", "Sc", "Sc", "Sc", "Sc", "Sc", "Sc", "Sc", "Sc", "Sc", "Cu", "Cu", "Cu", "Cu", "Cu", "Cu", "Cu", "Cu", "Cu"], "cartesian_positions_angstrom": [[-4.59, 6.76, -19.514], [1.355, 9.893, -19.47], [4.317, 8.039, -19.428], [0.52, 3.083, -19.326], [-0.228, 7.206, -19.281], [6.824, 6.1, -19.292], [2.533, 5.523, -19.106], [-2.884, 9.203, -18.726], [-2.043, 4.874, -18.786], [2.678, 3.048, -17.943], [-4.552, 4.567, -18.03], [-6.815, 6.425, -17.958], [2.057, 7.901, -17.887], [-1.598, 2.394, -17.57], [-0.553, 9.385, -17.552], [4.72, 6.088, -17.404], [0.368, 5.28, -17.182], [-1.809, 7.127, -17.117], [0.629, 2.741, -16.683], [1.551, 10.064, -16.548], [-4.434, 6.792, -16.233], [-3.86, 2.886, -16.036], [2.754, 4.734, -15.756], [7.071, 5.876, -15.698], [-2.604, 9.115, -15.652], [0.512, 7.633, -15.571], [-0.766, 4.052, -14.781], [1.379, 1.761, -14.648], [-3.34, 5.092, -14.345], [-1.762, 7.005, -14.122], [2.945, 7.064, -14.017], [-6.02, 4.728, -13.962], [5.599, 7.379, -13.945], [1.872, 3.791, -13.207], [4.542, 4.944, -13.004], [-4.499, 7.283, -12.753], [-0.157, 9.933, -12.308], [0.08, 1.428, -12.301], [-0.22, 4.724, -12.207], [1.971, 8.362, -12.062], [-2.118, 8.444, -12.014], [-4.127, 4.37, -11.903], [-2.082, 3.021, -11.857], [4.016, 5.527, -10.294], [2.004, 1.525, -10.227], [0.035, 11.236, -10.03], [5.981, 7.023, -9.975], [0.024, 5.708, -9.995], [2.078, 7.04, -10.001], [-1.988, 7.108, -9.959], [-4.054, 5.76, -9.9], [3.982, 4.319, -8.108], [2.02, 2.811, -8.092], [-1.983, 2.829, -8.017], [0.025, 4.237, -8.027], [2.014, 8.498, -8.029], [-2.057, 8.552, -7.995], [-0.007, 9.89, -7.994], [-4.006, 4.23, -7.988], [2.007, 7.095, -6.02], [-2.007, 7.095, -6.02], [6.02, 7.095, -6.02], [-6.02, 7.095, -6.02], [-4.013, 5.676, -6.02], [0.0, 0.0, -6.02], [0.0, 5.676, -6.02], [4.013, 5.676, -6.02], [-4.013, 4.257, -4.013], [0.0, 9.932, -4.013], [0.0, 4.257, -4.013], [4.013, 4.257, -4.013], [-2.007, 8.514, -4.013], [2.007, 2.838, -4.013], [2.007, 8.514, -4.013], [-2.007, 2.838, -4.013], [-2.007, 7.095, -2.007], [-6.02, 7.095, -2.007], [2.007, 7.095, -2.007], [6.02, 7.095, -2.007], [-8.027, 5.676, -2.007], [4.013, 5.676, -2.007], [-4.013, 5.676, -2.007], [0.0, 5.676, -2.007], [0.0, 9.932, 0.0], [4.013, 4.257, 0.0], [-4.013, 4.257, 0.0], [0.0, 4.257, 0.0], [2.007, 2.838, 0.0], [-2.007, 2.838, 0.0], [-2.007, 8.514, 0.0], [2.007, 8.514, 0.0], [-6.02, 7.095, 2.007], [6.02, 7.095, 2.007], [-2.007, 7.095, 2.007], [2.007, 7.095, 2.007], [4.013, 5.676, 2.007], [0.0, 5.676, 2.007], [-8.027, 5.676, 2.007], [-4.013, 5.676, 2.007], [4.013, 4.257, 4.013], [0.0, 4.257, 4.013], [0.0, 9.932, 4.013], [-4.013, 4.257, 4.013], [-2.007, 2.838, 4.013], [2.007, 8.514, 4.013], [2.007, 2.838, 4.013], [-2.007, 8.514, 4.013], [6.02, 7.095, 6.02], [2.007, 7.095, 6.02], [-6.02, 7.095, 6.02], [-2.007, 7.095, 6.02], [0.0, 5.676, 6.02], [-4.013, 5.676, 6.02], [4.013, 5.676, 6.02], [0.0, 0.0, 6.02], [-2.03, 2.863, 8.008], [2.023, 2.856, 8.024], [-0.009, 9.897, 8.012], [-0.008, 4.251, 8.01], [2.026, 8.507, 8.042], [-2.028, 8.483, 8.064], [-4.027, 4.308, 8.096], [4.031, 4.272, 8.031], [6.036, 7.079, 9.983], [-0.134, 5.77, 9.922], [-8.015, 5.626, 10.029], [2.026, 1.379, 9.994], [1.987, 7.043, 10.03], [-3.923, 5.699, 10.167], [-2.043, 7.306, 10.218], [4.059, 5.615, 10.11], [-0.166, 4.359, 11.924], [-1.996, 2.656, 12.095], [-0.007, 9.96, 12.127], [1.968, 2.961, 11.938], [-3.999, 4.108, 12.207], [4.253, 3.992, 12.02], [1.926, 8.381, 12.13], [-5.997, 5.901, 12.915], [-1.7, 7.975, 12.864], [2.273, 5.646, 12.933], [6.015, 5.715, 13.329], [-3.926, 7.092, 14.19], [-0.262, 5.787, 14.028], [0.141, 1.097, 14.776], [-1.82, 3.28, 14.797], [1.889, 2.944, 14.468], [3.872, 6.343, 15.028], [-4.236, 4.601, 14.983], [-1.042, 9.384, 15.24], [1.509, 8.304, 14.931], [4.348, 3.624, 15.911], [-1.883, 6.552, 16.035], [-5.63, 6.582, 16.358], [1.446, 5.136, 16.126], [6.232, 6.144, 16.531], [3.752, 8.148, 16.581], [0.127, 2.687, 16.789], [-1.426, 9.298, 17.686], [-4.268, 4.662, 17.644], [1.453, 7.464, 17.611], [-2.197, 2.88, 17.823], [2.281, 3.201, 18.007], [3.684, 5.745, 17.678], [0.424, 0.73, 18.218], [-3.33, 7.149, 18.083], [-0.587, 4.857, 17.979], [1.005, 9.754, 19.194], [4.482, 3.675, 19.386], [3.613, 7.963, 19.475], [-2.698, 4.88, 19.734], [-5.328, 6.64, 19.623], [0.008, 2.856, 19.649], [1.72, 5.441, 19.555], [6.205, 6.017, 19.601], [-0.844, 7.271, 19.392], [-3.08, 7.187, 21.053], [-1.178, 9.461, 21.052], [0.457, 0.477, 21.094], [-0.45, 5.043, 21.239], [1.345, 7.75, 21.247], [-5.065, 4.406, 21.263], [2.315, 3.272, 21.089], [3.94, 5.754, 21.16], [-2.231, 2.626, 21.278], [-0.897, 7.272, 22.736], [0.824, 9.863, 22.936], [-5.322, 6.745, 22.8], [1.789, 5.389, 22.84], [3.605, 7.93, 22.785], [-2.725, 4.832, 22.904], [4.492, 3.563, 22.745], [6.233, 6.036, 22.742], [-0.016, 2.83, 22.885], [-3.078, 6.986, 24.543], [-1.38, 9.491, 24.492], [0.566, 0.734, 24.468], [-0.45, 4.978, 24.419], [1.384, 7.66, 24.373], [-4.966, 4.49, 24.343], [1.979, 3.127, 24.598], [3.998, 5.835, 24.49], [-2.202, 2.685, 24.561]]}, "structure_relaxed_in_r2scan": {"lattice_angstrom": [[8.027, 5.676, 0.0], [-8.027, 5.676, 0.0], [-5.122, -0.778, 45.394]], "species": ["Sc", "Sc", "Sc", "Sc", "Sc", "Sc", "Sc", "Sc", "Sc", "Cu", "Cu", "Cu", "Cu", "Cu", "Cu", "Ge", "Ge", "Cu", "Cu", "Ge", "Sc", "Sc", "Sc", "Sc", "Ge", "Sc", "Sc", "Ge", "Ge", "Ge", "Ge", "Sc", "Ge", "Ge", "Sc", "Sc", "Ge", "Sc", "Ge", "Ge", "Ge", "Ge", "Ge", "Ge", "Ge", "Ge", "Ge", "Ge", "Ge", "Ge", "Ge", "Ge", "Ge", "Ge", "Ge", "Ge", "Ge", "Ge", "Ge", "Ge", "Ge", "Ge", "Ge", "Ge", "Ge", "Ge", "Ge", "Ge", "Ge", "Ge", "Ge", "Ge", "Ge", "Ge", "Ge", "Ge", "Ge", "Ge", "Ge", "Ge", "Ge", "Ge", "Ge", "Ge", "Ge", "Ge", "Ge", "Ge", "Ge", "Ge", "Ge", "Ge", "Ge", "Ge", "Ge", "Ge", "Ge", "Ge", "Ge", "Ge", "Ge", "Ge", "Ge", "Ge", "Ge", "Ge", "Ge", "Ge", "Ge", "Ge", "Ge", "Ge", "Ge", "Ge", "Ge", "Ge", "Ge", "Ge", "Ge", "Ge", "Ge", "Ge", "Ge", "Ge", "Ge", "Ge", "Ge", "Ge", "Ge", "Ge", "Ge", "Ge", "Ge", "Ge", "Ge", "Ge", "Ge", "Ge", "Sc", "Sc", "Sc", "Sc", "Ge", "Ge", "Ge", "Sc", "Ge", "Ge", "Ge", "Ge", "Sc", "Sc", "Sc", "Sc", "Sc", "Sc", "Cu", "Cu", "Cu", "Cu", "Ge", "Ge", "Cu", "Cu", "Cu", "Cu", "Cu", "Sc", "Sc", "Sc", "Sc", "Sc", "Sc", "Sc", "Sc", "Sc", "Cu", "Cu", "Cu", "Cu", "Cu", "Cu", "Cu", "Cu", "Cu", "Sc", "Sc", "Sc", "Sc", "Sc", "Sc", "Sc", "Sc", "Sc", "Cu", "Cu", "Cu", "Cu", "Cu", "Cu", "Cu", "Cu", "Cu"], "cartesian_positions_angstrom": [[-4.58, 6.838, -19.472], [1.364, 9.953, -19.509], [4.327, 8.109, -19.443], [0.5, 3.15, -19.295], [-0.24, 7.243, -19.314], [6.82, 6.158, -19.289], [2.525, 5.565, -19.156], [-2.928, 9.3, -18.723], [-2.053, 4.926, -18.87], [2.661, 3.102, -17.907], [-4.524, 4.621, -18.052], [-6.824, 6.474, -17.978], [2.051, 7.933, -17.956], [-1.592, 2.453, -17.541], [-0.548, 9.41, -17.622], [4.675, 6.18, -17.411], [0.361, 5.266, -17.214], [-1.885, 7.189, -17.247], [0.634, 2.728, -16.62], [1.558, 10.076, -16.575], [-4.415, 6.825, -16.191], [-3.876, 2.95, -16.054], [2.76, 4.805, -15.796], [7.043, 5.9, -15.749], [-2.544, 9.099, -15.656], [0.445, 7.629, -15.685], [-0.738, 4.163, -14.742], [1.394, 1.678, -14.599], [-3.35, 5.088, -14.309], [-1.733, 6.979, -14.115], [2.943, 7.15, -14.018], [-6.026, 4.686, -13.958], [5.576, 7.371, -13.962], [1.889, 3.754, -13.25], [4.53, 4.893, -13.058], [-4.493, 7.237, -12.635], [-0.107, 9.93, -12.198], [0.092, 1.418, -12.285], [-0.207, 4.652, -12.179], [2.006, 8.351, -12.008], [-2.07, 8.432, -12.033], [-4.111, 4.358, -11.879], [-2.098, 2.977, -11.842], [4.029, 5.493, -10.309], [1.973, 1.48, -10.18], [0.014, 11.232, -9.968], [5.976, 6.987, -9.943], [0.025, 5.681, -9.99], [2.092, 7.009, -9.968], [-1.986, 7.096, -9.971], [-4.051, 5.752, -9.87], [3.987, 4.305, -8.108], [2.017, 2.805, -8.079], [-1.974, 2.825, -8.017], [0.025, 4.234, -8.014], [2.018, 8.49, -8.023], [-2.056, 8.537, -8.0], [-0.006, 9.866, -7.963], [-4.001, 4.214, -7.975], [2.007, 7.095, -6.02], [-2.007, 7.095, -6.02], [6.02, 7.095, -6.02], [-6.02, 7.095, -6.02], [-4.013, 5.676, -6.02], [0.0, 0.0, -6.02], [0.0, 5.676, -6.02], [4.013, 5.676, -6.02], [-4.013, 4.257, -4.013], [0.0, 9.932, -4.013], [0.0, 4.257, -4.013], [4.013, 4.257, -4.013], [-2.007, 8.514, -4.013], [2.007, 2.838, -4.013], [2.007, 8.514, -4.013], [-2.007, 2.838, -4.013], [-2.007, 7.095, -2.007], [-6.02, 7.095, -2.007], [2.007, 7.095, -2.007], [6.02, 7.095, -2.007], [-8.027, 5.676, -2.007], [4.013, 5.676, -2.007], [-4.013, 5.676, -2.007], [0.0, 5.676, -2.007], [0.0, 9.932, 0.0], [4.013, 4.257, 0.0], [-4.013, 4.257, 0.0], [0.0, 4.257, 0.0], [2.007, 2.838, 0.0], [-2.007, 2.838, 0.0], [-2.007, 8.514, 0.0], [2.007, 8.514, 0.0], [-6.02, 7.095, 2.007], [6.02, 7.095, 2.007], [-2.007, 7.095, 2.007], [2.007, 7.095, 2.007], [4.013, 5.676, 2.007], [0.0, 5.676, 2.007], [-8.027, 5.676, 2.007], [-4.013, 5.676, 2.007], [4.013, 4.257, 4.013], [0.0, 4.257, 4.013], [0.0, 9.932, 4.013], [-4.013, 4.257, 4.013], [-2.007, 2.838, 4.013], [2.007, 8.514, 4.013], [2.007, 2.838, 4.013], [-2.007, 8.514, 4.013], [6.02, 7.095, 6.02], [2.007, 7.095, 6.02], [-6.02, 7.095, 6.02], [-2.007, 7.095, 6.02], [0.0, 5.676, 6.02], [-4.013, 5.676, 6.02], [4.013, 5.676, 6.02], [0.0, 0.0, 6.02], [-2.021, 2.863, 8.007], [2.027, 2.863, 8.011], [-0.007, 9.901, 8.004], [0.0, 4.241, 8.001], [2.025, 8.513, 8.03], [-2.024, 8.486, 8.063], [-4.023, 4.296, 8.086], [4.034, 4.27, 8.024], [6.036, 7.09, 9.983], [-0.128, 5.759, 9.899], [-8.015, 5.644, 10.005], [2.022, 1.39, 9.989], [1.98, 7.049, 10.017], [-3.908, 5.714, 10.146], [-2.007, 7.31, 10.219], [4.053, 5.629, 10.08], [-0.178, 4.358, 11.905], [-2.014, 2.675, 12.098], [0.006, 9.971, 12.067], [1.975, 2.996, 11.934], [-4.017, 4.124, 12.158], [4.262, 4.011, 11.987], [1.933, 8.413, 12.092], [-5.998, 5.955, 12.928], [-1.718, 8.03, 12.868], [2.258, 5.676, 12.86], [6.043, 5.726, 13.294], [-3.846, 7.051, 14.284], [-0.283, 5.781, 14.002], [0.14, 1.068, 14.83], [-1.805, 3.34, 14.785], [1.888, 2.942, 14.443], [3.845, 6.373, 14.962], [-4.294, 4.572, 14.905], [-1.064, 9.499, 15.212], [1.48, 8.312, 14.852], [4.336, 3.639, 15.89], [-1.582, 6.852, 16.112], [-5.571, 6.608, 16.383], [1.415, 5.127, 16.098], [6.119, 6.199, 16.529], [3.738, 8.155, 16.532], [0.13, 2.661, 16.772], [-1.18, 9.45, 17.675], [-4.338, 4.627, 17.648], [1.332, 7.536, 17.525], [-2.185, 2.935, 17.775], [2.297, 3.259, 17.989], [3.582, 5.718, 17.609], [0.363, 0.542, 18.06], [-3.316, 7.071, 18.072], [-0.59, 4.896, 17.974], [0.996, 9.749, 19.397], [4.515, 3.682, 19.277], [3.611, 7.949, 19.398], [-2.718, 4.899, 19.688], [-5.365, 6.66, 19.6], [0.029, 2.822, 19.574], [1.702, 5.461, 19.529], [6.237, 6.059, 19.632], [-0.872, 7.292, 19.442], [-3.097, 7.258, 20.969], [-1.256, 9.481, 21.125], [0.431, 0.48, 21.205], [-0.421, 5.05, 21.211], [1.36, 7.65, 21.314], [-5.036, 4.372, 21.299], [2.365, 3.31, 20.985], [3.925, 5.731, 21.135], [-2.236, 2.595, 21.263], [-0.92, 7.252, 22.751], [0.846, 9.834, 22.952], [-5.311, 6.736, 22.803], [1.8, 5.337, 22.874], [3.607, 7.905, 22.767], [-2.712, 4.833, 22.851], [4.472, 3.535, 22.752], [6.21, 6.02, 22.785], [-0.003, 2.819, 22.828], [-3.101, 6.903, 24.614], [-1.357, 9.502, 24.521], [0.522, 0.712, 24.415], [-0.478, 4.946, 24.414], [1.384, 7.593, 24.334], [-4.9, 4.465, 24.307], [1.902, 3.032, 24.692], [4.002, 5.872, 24.558], [-2.254, 2.636, 24.519]]}}], "notes_on_the_results": {"notes": ["at electron barriers under 0.28 eV the Fermi level is inside r²SCAN's own conduction band, whose electrons may hold the barrier up", "at hole barriers under 0.02 eV the Fermi level is inside r²SCAN's own valence band, whose holes may hold the barrier up", "in all of its cells the two crystals have mixed, so the interface isn't abrupt: the barrier there is that of the mixed layer found, and not of the contact's own crystal and face, and the interface energy includes the heat of that reaction, as far as this thin cell and short search let it go", "the search could add or remove atoms at the chemical potentials given, as if from a reservoir, and the interface energy includes what that gained; had the two crystals been their only source, with pure elements left over, the same cells would give −0.92 J/m², or less if those elements reacted in turn"]}, "run_times": ["structure search with the learned potential PET-MAD, 6 runs (91 to 203 atoms): 320 to 849 s each on 16 vCPUs (AMD EPYC, Intel Xeon).", "r²SCAN relaxation in our DFT code (91 atoms): 59 s on 16 vCPUs (AMD EPYC).", "r²SCAN single point in our DFT code (91 atoms): 718 s on 16 vCPUs (Intel Xeon).", "r²SCAN relaxation in our DFT code (203 atoms): 248 s on 60 vCPUs (AMD EPYC).", "r²SCAN single point in our DFT code (203 atoms): 331 s on 60 vCPUs (AMD EPYC)."]}